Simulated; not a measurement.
{"formula": "NaLiTcBr6", "space_group": "P-31c", "property": "refractive index and optical absorption", "method": {"name": "r²SCAN+rVV10 by independent particles, moved to HSE06's gap, without excitons, local fields, phonons or spin–orbit coupling", "program": "dft", "known_error": "We have no test on magnets, and in our tests on 54 other crystals with direct gaps over 1.2 eV, it missed the refractive index measured below the gap by 3% on average."}, "notes": ["In a magnet one shift for all transitions is crude, and those within an ion's own shell, which colour many such crystals, are missing.", "The onsets share the error of HSE06's gap. In our one test on a magnet of a 4d or 5d metal HSE06's gap was about 2 eV wider than the measured one, and in 44 magnetic insulators of 3d metals it missed by 0.7 eV on average.", "The remaining notes are on the crystal's structure and ground state.", "Without a U, the gap in r²SCAN+rVV10 of a compound with moments on an open d shell can be several times too narrow.", "r²SCAN+rVV10 can choose the wrong magnetic order, or give one to a crystal that really has none."], "caution": "Some of these results are doubtful; see the notes after them.", "values": {"refractive_index_at_long_wavelengths": 2.12, "electronic_permittivity": 4.5, "refractive_index_at_589_nm": 2.3, "refractive_index_at_589_nm_by_polarisation": {"across c": 2.3, "along c": 2.31}, "birefringence_at_long_wavelengths": 0.003, "birefringence_at_589_nm": 0.015, "abbe_number": null, "onset_of_direct_absorption_at_1_per_μm_eV": 2.7, "onset_above_band_gap_eV": 0.06, "onset_of_direct_absorption_at_10_per_μm_eV": 2.85, "direct_absorption_at_589_nm_per_μm": 0, "efficiency_of_an_ideal_solar_cell_0.5_μm_thick_by_direct_absorption_percent": 8.5}, "structure": {"cell": {"a": 6.681, "c": 12.509}, "sites": [["Na", "2b", 0, 0, 0], ["Li", "2c", "1/3", "2/3", 0.25], ["Tc", "2d", "2/3", "1/3", 0.25], ["Br", "12i", 0.0175, 0.3681, 0.6333]], "relaxed_in": "r²SCAN+rVV10", "starting_structure": "a calculated one from the Alexandria database"}, "ground_state": {"method": "r²SCAN+rVV10", "program": "dft", "energy_above_hull_meV_per_atom": 15, "magnetic_order": "antiferromagnetic"}, "notes_on_the_results": {"notes": ["Every transition is moved up by 0.90 eV, which makes the least direct gap 2.69 eV, as in HSE06. The band gap in HSE06 is 2.64 eV, and without phonons nothing is absorbed between the two.", "The transition across r²SCAN+rVV10's least direct gap is weak: its Kane energy 2|p|²/m is 0.03 eV, as a mean over polarisations (0.01 across c and 0.07 along c). Several states lie at each end, and the Kane energy is summed over those at one end. The first transition at that point whose mean Kane energy is 1 eV or more lies 2.49 eV higher.", "The polarisations' onsets lie close together: their spread, from where one reaches 1 per μm to where all do, is 0.04 eV.", "Up to 10 eV, the mean ε₂, smoothed by 0.1 eV, has 6 peaks, of which the lowest in energy and the most prominent are 3.3 at 3.0 eV, 4.0 at 4.5 eV, 3.9 at 5.9 eV and 3.6 at 6.6 eV.", "The mean index rises by 0.2418 from 656 to 486 nm, for an Abbe number of 5.4, which doesn't count, since the crystal absorbs at or near those wavelengths.", "Sunlight (AM1.5G) offers 4.6 mA/cm² above the band gap of 2.64 eV, of which a film 500 nm thick on a mirror, with no reflection at its front, absorbs 3.9 by direct transitions. With only the radiative loss of a perfect absorber with that gap, a film's efficiency would be 8.5%.", "The order of its spins splits polarisations that the given structure makes alike, so the spread of the onsets is unsure, and the birefringence may owe something to that order."]}, "run_times": {"this_property": ["HSE06 single point with band energies (36 atoms, 6 k-points, bands at 9 k-points, spin-polarised): 4.8 min on 32 vCPUs (Intel Xeon).", "r²SCAN+rVV10 single point with independent-particle optics (36 atoms, 54 k-points, 331 bands, k·p interpolation between the k-points, spin-polarised): 4.1 min on 16 vCPUs (Intel Xeon).", "r²SCAN+rVV10 single point with independent-particle optics (36 atoms, 54 k-points, 1 k-point for the optics, 84 empty bands, spin-polarised): 1.9 min on 16 vCPUs (Intel Xeon).", "Together these used 4.2 vCPU-hours."]}}